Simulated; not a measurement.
{"formula": "Zr5Pb3", "space_group": "P6_3/mcm", "property": "relaxed structure and ground state", "method": {"name": "vdW-DF3-opt2", "program": "VASP 6.6.1", "in_general": "The crystal is relaxed with density functional theory in VASP, a plane-wave PAW code, using vdW-DF3-opt2, a nonlocal van der Waals functional, with spin. DFT starts from a learned potential's guess (PET-MAD or PET-OMat) where that lies near the starting structure, and from the starting structure too where the guess goes far. A few collinear magnetic orders are tried wherever a moment survives, and the relaxation keeps the starting symmetry unless such an order lowers it. All this is at 0 K, for perfectly ordered crystals, without zero-point energy, spin–orbit coupling or a Hubbard U. VASP gives the energies, forces and stresses, and our own optimiser moves the atoms and the cell, with the stress corrected for the finite cutoff."}, "structure": {"cell": {"a": 8.594, "c": 5.828}, "sites": [["Zr", "4d", "1/3", "2/3", 0], ["Zr", "6g", 0.2457, 0, 0.25], ["Pb", "6g", 0.609, 0, 0.25]], "relaxed_in": "vdW-DF3-opt2", "starting_structure": "a measured one from the Crystallography Open Database", "before_relaxation": {"space_group": "P6_3/mcm", "cell": {"a": 8.529, "c": 5.852}, "sites": [["Zr", "4d", "1/3", "2/3", 0], ["Zr", "6g", 0.25, 0, 0.25], ["Pb", "6g", 0.61, 0, 0.25]]}}, "values": {"volume_Å3_per_atom": 23.3, "density_g_per_cm3": 9.6, "formation_energy_eV_per_atom": -0.283, "band_gap_eV": 0.0, "magnetic_order": "none"}, "measured": ["Measured at an unlisted temperature: a = 8.529 Å and c = 5.852 Å (Monatshefte für Chemie 84, 169, 1953; COD 1522609). The relaxed volume is 1.1% larger. In the measured cell, the relaxed fractional coordinates put every atom within 0.04 Å of its measured place."], "notes_on_the_results": {"notes": ["Relaxed Zr₅Pb₃: space group P6_3/mcm, 16 atoms in the primitive cell, 23.30 Å³ per atom, 9.60 g/cm³", "Neighbours: Zr1 has 8 Zr (2 at 2.91 and 6 at 3.61 Å) and 6 Pb at 3.03 Å. Zr2 has 5 Pb (2 at 2.94, 1 at 3.12 and 2 at 3.17 Å) and 10 Zr (4 at 3.60, 4 at 3.61 and 2 at 3.66 Å). Pb has 9 Zr at 2.94 to 3.17 Å and 2 Pb at 3.46 Å.", "Formation energy: −0.283 eV per atom, from hcp Zr (space group P6_3/mmc) and fcc Pb (space group Fm-3m).", "Magnetism: no moments. No lower state came from starting with parallel spins. The first, coarse run had moments, which died in the relaxation.", "Band gap (vdW-DF3-opt2): none, so it is a metal. The density of states at the Fermi level, averaged over about 0.1 eV, is 0.65 per eV per atom."]}, "run_times": {"this_calculation": ["VASP, vdW-DF3-opt2 single point, 4 runs (16 atoms): from 87 s (96 k-points, light settings) to 4.3 min (175 k-points) on 32 vCPUs (AMD EPYC), summing to 11 min.", "The learned potential PET-OMat, finite-difference Hessian to precondition DFT's relaxation, 3 runs (16 atoms): 7 to 10 s each on 4 vCPUs (AMD EPYC), summing to 27 s.", "VASP, vdW-DF3-opt2 relaxation, 3 runs (16 atoms): from 9.2 min (175 k-points, 3 steps) to 16 min (80 k-points, spin-polarised, 4 steps) on 32 vCPUs (AMD EPYC), summing to 38 min.", "VASP, vdW-DF3-opt2 single point with band energies (16 atoms, 175 k-points, bands at 47 k-points): 7.3 min on 32 vCPUs (AMD EPYC).", "Together these used 30 vCPU-hours."]}}